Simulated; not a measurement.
{"formula": "ZrPdAu4", "space_group": "C2/m", "property": "orbital make-up of the electronic states", "method": {"name": "r²SCAN, with Löwdin's projections of the states", "program": "our DFT code", "known_error": "In our tests on 61 crystals, our DFT code and VASP agreed within 0.05 eV on a centre and 1 point on a share nine times in ten, but another choice of orbitals often changes a share by 10 to 60% of itself, and typically moves a centre by 0.1 eV, or by 0.3 for an early metal's d and 0.7 for a metal's p."}, "notes": ["Our DFT code projects the states on free atoms' orbitals, made orthogonal by Löwdin's method, and our own script averages over energy, so counts and shares are approximate.", "A shell's centre is the mean energy of the middle 80% of its filled states, over all its element's atoms, and its marks are the means around their 10% and 90% points. Its count includes its share of the bonds, so a formally empty shell has one too.", "Energies are from the Fermi level, and states are counted down to −12 eV, or −17 for Zr 4d. A shell may have gaps between its marks, so its centre is a mean and needn't be a level. Weight in a distant band can pull a mark far out, and the centre too.", "Densities of states are of both spins, and are converged to about 5%, except beside narrow peaks and in dips. Those at the Fermi level are averaged over about 0.1 eV, so beside a steep edge they take in its tail.", "The rest of the states lies in shells that aren't named, such as most elements' outer s, or in no orbital, as between the atoms. Most metals' empty p shells aren't projected on, so their neighbours' counts and shares take in part of that weight.", "These states are calculated without spin–orbit coupling, which would split Au 5d."], "structure": {"cell": {"a": 5.09, "b": 8.756, "c": 5.087, "beta": 112.61}, "sites": [["Zr", "2a", 0, 0, 0], ["Pd", "2d", 0, 0.5, 0.5], ["Au", "4g", 0, 0.3348, 0], ["Au", "4h", 0, 0.1639, 0.5]], "relaxed_in": "r²SCAN", "starting_structure": "a calculated one from the Alexandria database"}, "values": {"filled_shells": {"Zr 4d": {"electrons_per_atom": 3.1, "centre_eV": -3.13, "lower_mark_eV": -6.6, "upper_mark_eV": -0.3}, "Pd 4d": {"electrons_per_atom": 9.4, "centre_eV": -2.77, "lower_mark_eV": -5.2, "upper_mark_eV": -1.3}, "Au 5d": {"electrons_per_atom": 9.6, "centre_eV": -4.84, "lower_mark_eV": -6.5, "upper_mark_eV": -2.8}}, "states_at_the_fermi_level_per_eV_per_atom": 0.3, "mean_states_per_eV_per_atom_in_ranges_from_the_fermi_level": {"−1.5 to 0 eV": 0.48, "−0.3 to 0 eV": 0.44, "0 to 0.3 eV": 0.25, "0 to 1.5 eV": 0.43}, "shares_at_the_fermi_level_percent": {"Zr 4d": 40, "Au 5d": 13, "Pd 4d": 13, "the rest": 35}, "states_at_the_fermi_level_per_eV_per_atom_of_its_element": {"Zr 4d": 0.74, "Pd 4d": 0.23, "Au 5d": 0.058}}, "ground_state": {"method": "r²SCAN", "program": "our DFT code", "energy_above_hull_meV_per_atom": 48, "magnetic_order": "none"}, "notes_on_the_results": {"notes": ["Within 1.5 eV of the Fermi level the density of states, per eV and atom and averaged over about 0.1 eV, is highest (0.81) at +0.85 eV. It stays above half of that from +0.58 to +1.18 eV. Within 1.5 eV of the Fermi level it is lowest (0.24) at +0.15 eV."]}, "run_times": {"this_property": ["Our DFT code, r²SCAN single point with density of states (6 atoms, 648 k-points, 3,584-point k-mesh for the density of states): 30 s on 16 vCPUs (AMD EPYC)."]}}